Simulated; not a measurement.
{"formula": "AuZn8Ga2", "space_group": "C2/m", "property": "plasma frequency and Fermi velocity", "method": {"name": "r²SCAN", "program": "The DFT code and BoltzTraP2 26.3.1", "known_error": "In our tests on 28 metals, its plasma frequencies missed the measured ones by 13% in the median and were mostly too high, most of all in the magnets Fe and FeSn, at 1.7 and 2.6 times the measured."}, "notes": ["BoltzTraP2 interpolated the bands from 14672 irreducible k-points. The sums over the Fermi surface are at 300 K, without spin–orbit coupling. The plasma frequency is Drude's, unscreened. All electrons are taken to have one mean free path λ, which isn't calculated. Correlations that make electrons heavier are left out."], "caution": "The crystal's structure or ground state is in some doubt; see the notes after the results.", "structure": {"cell": {"a": 17.158, "b": 4.489, "c": 4.787, "beta": 106.08}, "sites": [["Au", "2a", 0, 0, 0], ["Zn", "4i", 0.0837, 0, 0.6117], ["Zn", "4i", 0.1575, 0, 0.1894], ["Zn", "4i", 0.2495, 0, 0.8438], ["Zn", "4i", 0.4766, 0, 0.7224], ["Ga", "4i", 0.3239, 0, 0.4362]], "relaxed_in": "r²SCAN", "starting_structure": "a calculated one from the Alexandria database"}, "values": {"plasma_frequency_eV": 6.15, "rms_fermi_velocity_1e5_m_per_s": 9.9, "resistivity_times_mean_free_path_1e-16_ohm_m2": 13.7, "lowest_plasma_frequency_eV": 4.73, "highest_plasma_frequency_eV": 7.59, "resistivity_times_mean_free_path_along_best_axis_1e-16_ohm_m2": 9.48, "resistivity_times_mean_free_path_along_worst_axis_1e-16_ohm_m2": 21.5}, "ground_state": {"method": "r²SCAN", "program": "dft", "energy_above_hull_meV_per_atom": 58, "magnetic_order": "none"}, "notes_on_the_results": {"notes": ["The plasma frequency is 7.59 eV along b, 5.78 at 2° from a and 4.73 at 2° from the normal to the ab plane, with a root mean square of 6.15. On their own k-mesh, these sums have 0.24 states per eV and atom at the Fermi level.", "The resistivity times λ is 9.48 × 10⁻¹⁶ Ω m² along b, 15.0 along a and 21.5 normal to the ab plane, with a harmonic mean of 13.7.", "The remaining notes are on the crystal's structure and ground state.", "The crystal's relaxation moved far from the starting structure.", "Started from a learned potential's guess instead, DFT relaxes the crystal into another form, with space group C2/m and 15.68 Å³ per atom, which is 25 meV per atom lower, and which the energy above the hull doesn't count."]}, "run_times": {"this_property": ["r²SCAN single point with band energies, 20 runs (11 atoms, 243 k-points): from 10 s (bands at 109 k-points) to 51 s (bands at 2,096 k-points) on 16 vCPUs, summing to 11 min.", "BoltzTraP2, band interpolation and Boltzmann transport, 4 runs (11 atoms, 5 bands): from 8 s (109 irreducible k-points) to 34 s (2,342 irreducible k-points) on 4 vCPUs (Intel Xeon), summing to 66 s.", "BoltzTraP2, band interpolation and Boltzmann transport, 2 runs (11 atoms, 5 bands): 1.8 min (6,414 irreducible k-points) and 12 min (14,672 irreducible k-points) on 32 vCPUs.", "Together these used 11 vCPU-hours."]}}